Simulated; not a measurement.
{"material": "amorphous SiO₂/largely crystalline HfO₂ with an oxide layer of 75% Yb and 25% Sr", "family": "dipole layers between amorphous silica and largely crystalline hafnia", "design": {"dopant": "Yb", "codopant": "Sr", "share": 25}, "added_cations_1e14_per_cm2": {"Sr": 1.81, "Yb": 5.44}, "method": "Learned potentials made this structure. NEP89 quenched the two films, and PET-MAD relaxed them, and then, with every mass set to 25 u, melted the middle of the stack at 5000 K, held it at 3200 K for 4.5 ps, cooled it to 1400 K in 9 ps and then to 100 K, and relaxed it. r²SCAN in VASP at 420 eV (PAW, Γ point, dipole correction) then relaxed it for up to 12 steps, towards 0.12 eV/Å. Atoms tagged 0 stayed where the potentials put them, and those tagged 2 moved as one body. A threshold shift is the vacuum step of a blank, which is the same stack with a layer of HfO₂, less this stack's. The learned potential is poor for open 4f shells, so it melted Lu in place of Yb, and only the DFT relaxation tells the two apart. There Yb is trivalent, with its 4f electrons held in the core, so their levels are left out of the gap. Our DFT code has no PAW file of Eu, Gd or Yb with 4f in the core, so VASP calculated these cells. The undoped ones are our DFT code's.", "check_against_measurements": "This method missed its check: for six elements, differences between mean shifts were 0.32 V off, where 0.25 was allowed and predicting no change gives 0.44. That supports a large change's direction, and not its size. The other quantities are unchecked. Measured with Sr alone, in other stacks: the most negative of five caps of unknown dose (Kirsch et al., Applied Physics Letters, 2008), whose shifts were 0.25 to 0.6 V in size (Sivasubramani et al., VLSI Symposium 2007). No measured shift was compared for Yb.", "limits": "There is no silicon channel, gate metal or fixed charge, and the layer was put at the interface by hand. The potentials have no explicit long-range electrostatics. PET-MAD's energies favour large dipoles more than r²SCAN's do, so it probably exaggerates differences between layers. The slab's free faces can set its gap. The melt's height is fixed by an assumed volume for each oxide, which the added thickness mostly repeats.", "note": "This is one small glass. Its step scatters from glass to glass by 0.6 to 1.2 V, depending on the layer, so only the mean of many is a prediction. A state's shares are of its weight inside VASP's PAW spheres, and another division would give other shares.", "zero_of_the_shifts": "The blank only adds HfO₂ to HfO₂, which should shift nothing, yet its vacuum step lies 0.26 ± 0.05 V from that of the stack with no layer, for an unknown cause. So the zero of these shifts is unsure by about that much, and those from the blank were mostly more negative than the measured ones.", "threshold_shift_of_all_cells_V": {"mean": -0.468, "standard_error": 0.078, "cells": 127, "mean_from_the_stack_with_no_layer": -0.205}, "r2SCAN": {"vacuum_step_hafnia_less_silica_eV": -1.569, "slab_gap_eV": 3.512, "highest_filled_state_shares": {"Si": 0.02, "O": 0.97, "Hf": 0.0, "Yb": 0.0, "Sr": 0.01}, "lowest_empty_state_shares": {"Si": 0.0, "O": 0.14, "Hf": 0.86, "Yb": 0.0, "Sr": 0.0}, "threshold_shift_V": 0.164, "largest_force_left_eV_per_angstrom": 0.168, "dopants": {"Sr": {"effective_coordination_number": 4.32, "oxygen_bond_angstrom": 2.472, "share_of_its_oxygens_on_Si": 0.56, "share_of_its_oxygens_on_Hf": 0.44}, "Yb": {"effective_coordination_number": 5.0, "oxygen_bond_angstrom": 2.198, "share_of_its_oxygens_on_Si": 0.42, "share_of_its_oxygens_on_Hf": 0.58}}, "Si_O_Si_bridges": 43, "oxygens_on_one_Si": 10, "O_O_bonds": 0}, "structure_from_the_learned_potentials": {"cell_angstrom": [10.5, 10.5, 29.0], "elements": "Si O Si O O Si Si O Si O O O O Si O Si O O O O Si O Si O O Si Si Si O O O O Si O O Si O O O Si O O O Si O Si O O O O O O O Si Si O O O O O O O Si Si Si O Si O O Si O O O Hf O O O Hf Hf O Hf O O O O O O O O O O Hf O O O Hf O O O Hf O O O O O Hf O O O Hf O Hf O Hf Hf O Hf O O O O O Hf Hf O Hf Hf O O O Hf O Hf Hf O O Hf O O O Hf O Hf Hf O O Yb Sr Yb O O O O O Yb Yb Sr O Yb O O Yb O", "tags": "0000110001101111111110100001111010101101010011010100110011100000000011001221112122121221222111111121221122212212212212111222111122122112212221111111111111111111111", "positions_angstrom": [[4.75, 7.036, 8.653], [2.42, 5.132, 5.907], [0.911, 1.338, 6.172], [9.968, 1.146, 5.403], [8.281, 9.211, 11.319], [7.204, 5.554, 9.264], [4.015, 5.354, 6.284], [6.361, 6.863, 8.863], [9.177, 10.267, 5.836], [10.15, 8.271, 9.669], [4.5, 8.56, 14.042], [8.077, 5.046, 8.005], [1.887, 3.576, 12.406], [4.133, 0.423, 11.298], [6.119, 4.449, 9.759], [1.008, 8.436, 12.777], [3.005, 4.613, 10.341], [9.594, 7.944, 16.37], [4.634, 0.723, 9.687], [2.182, 8.652, 9.513], [1.685, 4.7, 9.398], [4.184, 5.686, 7.893], [3.123, 8.173, 10.735], [8.884, 2.545, 8.118], [4.571, 6.675, 5.496], [6.017, 2.934, 6.26], [1.333, 4.062, 6.5], [5.232, 10.001, 14.043], [2.227, 7.596, 12.001], [2.762, 1.043, 11.841], [5.18, 0.542, 12.645], [9.097, 10.41, 7.476], [0.361, 3.467, 11.711], [2.568, 8.235, 5.516], [4.763, 3.129, 11.655], [8.727, 3.839, 7.144], [0.354, 9.602, 11.804], [6.731, 1.848, 9.947], [7.56, 3.459, 6.055], [8.247, 5.032, 11.937], [10.188, 4.301, 6.507], [7.375, 3.612, 11.842], [1.618, 2.688, 5.666], [0.97, 7.788, 8.868], [1.292, 6.228, 9.063], [9.625, 9.528, 10.603], [4.386, 8.223, 7.592], [10.336, 2.003, 11.873], [6.209, 0.022, 7.511], [9.731, 0.465, 9.806], [0.701, 8.116, 7.334], [10.209, 9.089, 5.315], [0.462, 4.02, 10.194], [3.36, 4.156, 11.855], [6.171, 10.5, 5.881], [0.667, 1.459, 7.771], [7.79, 5.737, 13.294], [7.23, 6.03, 18.005], [4.103, 7.058, 10.116], [5.818, 1.536, 5.42], [7.659, 10.104, 5.306], [1.819, 3.884, 8.022], [4.148, 8.184, 5.97], [5.887, 1.155, 8.621], [1.2, 8.951, 6.03], [4.926, 4.071, 5.867], [9.696, 1.158, 8.362], [5.078, 9.391, 5.38], [9.748, 4.497, 12.4], [6.228, 3.177, 10.756], [1.77, 10.483, 6.041], [5.759, 2.565, 7.83], [4.445, 1.735, 18.628], [4.454, 2.507, 23.27], [0.453, 9.511, 21.682], [1.851, 4.243, 20.085], [1.745, 9.411, 13.877], [5.702, 9.43, 19.259], [7.119, 7.757, 22.167], [9.719, 10.262, 14.769], [4.456, 6.006, 23.269], [3.31, 0.758, 23.692], [7.229, 2.766, 17.907], [5.752, 7.756, 23.64], [6.668, 0.676, 19.995], [0.455, 6.009, 21.682], [5.704, 9.51, 21.683], [4.227, 9.684, 17.88], [0.5, 4.257, 23.636], [8.229, 2.507, 21.878], [8.232, 6.007, 21.876], [8.311, 7.898, 18.064], [1.574, 7.728, 20.011], [7.034, 7.808, 19.948], [9.862, 4.176, 19.604], [0.769, 2.636, 19.41], [1.838, 5.97, 17.959], [1.438, 0.802, 19.98], [8.56, 4.257, 23.689], [5.809, 6.017, 19.51], [5.701, 2.508, 21.683], [3.312, 7.758, 23.691], [6.954, 9.299, 17.71], [4.553, 7.557, 19.251], [0.45, 2.506, 21.679], [9.705, 2.506, 23.266], [3.309, 4.258, 23.694], [1.461, 9.388, 17.626], [5.751, 4.256, 23.639], [9.708, 9.506, 23.27], [0.039, 7.464, 13.55], [9.704, 6.006, 23.267], [0.503, 0.758, 23.639], [0.705, 5.839, 19.658], [1.868, 4.257, 22.166], [2.982, 9.508, 21.88], [8.407, 4.309, 18.202], [5.704, 6.007, 21.682], [9.293, 4.689, 16.325], [4.645, 4.592, 18.699], [3.984, 6.208, 16.274], [8.562, 0.759, 23.694], [4.456, 9.508, 23.268], [7.118, 0.757, 22.168], [9.407, 9.186, 19.078], [0.649, 9.359, 15.649], [0.73, 9.484, 19.497], [4.563, 0.615, 15.081], [2.979, 2.508, 21.881], [2.982, 6.006, 21.88], [3.349, 4.468, 17.13], [5.752, 0.759, 23.641], [1.868, 0.757, 22.164], [0.652, 2.704, 16.183], [10.102, 2.538, 14.556], [8.23, 9.508, 21.886], [1.87, 7.757, 22.165], [3.983, 3.088, 15.878], [8.561, 7.754, 23.693], [0.502, 7.759, 23.638], [7.118, 4.257, 22.165], [7.015, 4.314, 20.036], [0.347, 6.197, 16.478], [5.951, 2.492, 19.445], [1.463, 4.565, 15.842], [2.071, 2.823, 17.831], [8.545, 3.936, 14.435], [7.792, 0.763, 16.069], [0.996, 0.94, 13.182], [1.749, 7.488, 15.732], [9.814, 6.359, 18.332], [1.564, 0.939, 15.705], [10.004, 2.322, 17.794], [6.756, 9.865, 14.461], [5.037, 2.508, 14.105], [3.165, 7.829, 17.62], [8.231, 8.307, 13.483], [6.929, 2.725, 14.761], [3.486, 1.02, 16.928], [8.187, 5.825, 10.539], [4.075, 9.306, 11.26], [3.396, 6.841, 14.295], [3.866, 5.106, 13.048]]}, "structure_after_r2SCAN": {"cell_angstrom": [10.5, 10.5, 29.0], "elements": "Si O Si O O Si Si O Si O O O O Si O Si O O O O Si O Si O O Si Si Si O O O O Si O O Si O O O Si O O O Si O Si O O O O O O O Si Si O O O O O O O Si Si Si O Si O O Si O O O Hf O O O Hf Hf O Hf O O O O O O O O O O Hf O O O Hf O O O Hf O O O O O Hf O O O Hf O Hf O Hf Hf O Hf O O O O O Hf Hf O Hf Hf O O O Hf O Hf Hf O O Hf O O O Hf O Hf Hf O O Yb Sr Yb O O O O O Yb Yb Sr O Yb O O Yb O", "tags": "0000110001101111111110100001111010101101010011010100110011100000000011001221112122121221222111111121221122212212212212111222111122122112212221111111111111111111111", "positions_angstrom": [[4.75, 7.036, 8.653], [2.42, 5.132, 5.907], [0.911, 1.338, 6.172], [9.968, 1.146, 5.403], [8.254, 9.142, 11.277], [7.218, 5.571, 9.251], [4.015, 5.354, 6.284], [6.361, 6.863, 8.863], [9.177, 10.267, 5.836], [10.136, 8.197, 9.666], [5.127, 8.668, 13.833], [8.077, 5.046, 8.005], [1.986, 3.693, 12.364], [4.232, 0.479, 11.24], [6.142, 4.445, 9.696], [1.229, 8.407, 12.823], [3.101, 4.597, 10.254], [10.535, 8.354, 16.252], [4.638, 0.748, 9.627], [2.155, 8.711, 9.507], [1.762, 4.739, 9.366], [4.184, 5.686, 7.893], [3.145, 8.233, 10.687], [8.884, 2.545, 8.118], [4.571, 6.675, 5.496], [6.017, 2.934, 6.26], [1.333, 4.062, 6.5], [5.738, 10.162, 13.804], [2.327, 7.552, 11.939], [2.914, 1.166, 11.803], [5.452, 0.609, 12.404], [9.097, 10.41, 7.476], [0.458, 3.54, 11.672], [2.568, 8.235, 5.516], [4.822, 3.096, 11.53], [8.727, 3.839, 7.144], [0.296, 9.403, 11.88], [6.786, 1.822, 9.908], [7.56, 3.459, 6.055], [8.251, 5.02, 11.93], [10.188, 4.301, 6.507], [7.337, 3.634, 11.821], [1.618, 2.688, 5.666], [0.97, 7.788, 8.868], [1.41, 6.264, 9.021], [9.623, 9.457, 10.596], [4.386, 8.223, 7.592], [10.485, 2.053, 11.763], [6.209, 0.022, 7.511], [9.769, 0.398, 9.797], [0.701, 8.116, 7.334], [10.209, 9.089, 5.315], [0.513, 4.154, 10.189], [3.481, 4.172, 11.766], [6.171, 10.5, 5.881], [0.667, 1.459, 7.771], [7.905, 5.789, 13.292], [8.218, 6.337, 17.655], [4.118, 7.104, 10.106], [5.818, 1.536, 5.42], [7.659, 10.104, 5.306], [1.819, 3.884, 8.022], [4.148, 8.184, 5.97], [5.887, 1.155, 8.621], [1.2, 8.951, 6.03], [4.926, 4.071, 5.867], [9.696, 1.158, 8.362], [5.078, 9.391, 5.38], [9.783, 4.511, 12.356], [6.265, 3.169, 10.664], [1.77, 10.483, 6.041], [5.759, 2.565, 7.83], [5.37, 2.158, 18.146], [5.522, 2.833, 22.863], [1.521, 9.837, 21.274], [2.88, 4.563, 19.686], [2.11, 9.542, 13.614], [6.684, 9.725, 18.929], [8.187, 8.083, 21.76], [10.378, 10.498, 14.636], [5.524, 6.332, 22.862], [4.378, 1.084, 23.285], [8.172, 3.153, 17.515], [6.82, 8.082, 23.232], [7.602, 1.017, 19.562], [1.523, 6.335, 21.274], [6.772, 9.836, 21.276], [5.161, 10.008, 17.681], [1.568, 4.583, 23.229], [9.297, 2.833, 21.471], [9.3, 6.334, 21.469], [9.291, 8.192, 17.863], [2.642, 8.058, 19.565], [8.066, 8.1, 19.628], [10.872, 4.546, 19.406], [1.711, 2.99, 19.091], [2.761, 6.218, 17.548], [2.467, 1.154, 19.594], [9.628, 4.584, 23.282], [6.812, 6.296, 19.116], [6.769, 2.835, 21.276], [4.38, 8.084, 23.284], [7.909, 9.52, 17.383], [5.587, 7.822, 18.871], [1.518, 2.832, 21.272], [10.773, 2.832, 22.859], [4.377, 4.584, 23.287], [2.53, 9.883, 17.308], [6.819, 4.582, 23.232], [10.776, 9.832, 22.863], [0.511, 7.371, 13.838], [10.772, 6.332, 22.86], [1.571, 1.084, 23.231], [1.716, 6.162, 19.25], [2.936, 4.584, 21.758], [4.05, 9.834, 21.472], [9.441, 4.601, 17.973], [6.772, 6.333, 21.275], [10.201, 5.002, 16.057], [5.659, 4.854, 18.362], [4.865, 6.428, 15.986], [9.63, 1.085, 23.287], [5.524, 9.834, 22.861], [8.186, 1.084, 21.761], [10.44, 9.518, 18.801], [1.422, 9.73, 15.511], [1.761, 9.827, 19.161], [5.072, 0.752, 14.864], [4.047, 2.834, 21.474], [4.051, 6.332, 21.472], [4.249, 4.712, 16.865], [6.82, 1.085, 23.234], [2.936, 1.083, 21.757], [1.398, 3.146, 15.831], [10.572, 2.775, 14.45], [9.298, 9.834, 21.478], [2.938, 8.084, 21.758], [4.671, 3.348, 15.544], [9.629, 8.081, 23.286], [1.57, 8.085, 23.23], [8.186, 4.584, 21.758], [8.049, 4.62, 19.664], [1.172, 6.553, 16.018], [6.879, 2.848, 19.007], [2.3, 4.942, 15.4], [2.883, 3.145, 17.448], [8.99, 4.197, 14.473], [8.457, 0.98, 15.776], [1.175, 1.076, 13.11], [2.628, 7.891, 15.527], [10.757, 6.619, 17.996], [2.177, 1.303, 15.396], [10.856, 2.827, 17.556], [7.294, 10.165, 14.143], [5.619, 2.641, 13.833], [4.11, 8.12, 17.318], [8.549, 8.326, 13.438], [7.47, 2.862, 14.601], [4.149, 1.245, 16.731], [8.189, 5.817, 10.539], [4.069, 9.371, 11.241], [4.044, 6.919, 14.093], [4.137, 5.169, 12.833]]}, "run_times": ["melt and quench of 2 cells with the learned potential PET-MAD, 64 runs (163 atoms): 2,283 to 5,986 s each on 4 vCPUs (AMD EPYC, Intel Xeon).", "r²SCAN relaxation in VASP, 127 runs (163 atoms): 1,312 to 5,011 s each on 16 vCPUs (AMD EPYC, Intel Xeon).", "HSE06 single point in VASP, 4 runs (163 atoms): 970 to 1,998 s each on 16 vCPUs (AMD EPYC)."]}